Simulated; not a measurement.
{"formula": "CsNa2LiF4", "space_group": "Cmcm", "property": "spin–orbit splittings at the band edges", "method": {"name": "r²SCAN with spin–orbit coupling", "program": "dft", "known_error": "In our tests on 11 semiconductors with no atom heavier than tellurium, r²SCAN's split-off energies were typically 5% under the measured ones (in Carrier and Wei, arXiv:cond-mat/0403409), while its gaps are usually too narrow, and its spin splittings have had only one test against measurement (Sakano et al., arXiv:1205.3005)."}, "notes": ["The bands, and so the gap, were made self-consistent with spin–orbit coupling, with no atom moved.", "The crystal has an inversion, which with time reversal keeps every level twofold, so no band's spins are split.", "The remaining notes are on the crystal's structure and ground state.", "The gap of a halide in r²SCAN is typically 25 to 35% too narrow, by our tests."], "values": {"r²SCAN_gap_without_the_coupling_eV": 7.0, "r²SCAN_gap_with_the_coupling_eV": 6.99, "valence_top_at": "Γ", "conduction_bottom_at": "Γ", "valence_spin_splitting_meV": 0, "valence_spin_splitting_coefficient_α_eV_Å": 0, "conduction_spin_splitting_meV": 0, "conduction_spin_splitting_coefficient_α_eV_Å": 0}, "structure": {"cell": {"a": 3.495, "b": 11.928, "c": 11.397}, "sites": [["Cs", "4c", 0, 0.0999, 0.25], ["Na", "8f", 0, 0.3655, 0.0446], ["Li", "4c", 0, 0.8309, 0.25], ["F", "4a", 0, 0, 0], ["F", "4c", 0, 0.3968, 0.25], ["F", "8f", 0, 0.2478, 0.6126]], "relaxed_in": "r²SCAN", "starting_structure": "a calculated one from the Alexandria database"}, "ground_state": {"method": "r²SCAN", "program": "dft", "energy_above_hull_meV_per_atom": 46, "magnetic_order": "none"}, "notes_on_the_results": {"notes": ["Without the coupling, neither edge is a threefold level that lies clear of the other bands, so no split-off energy is given."]}, "run_times": {"this_property": ["r²SCAN+SOC single point with band energies (16 atoms, 48 k-points, with a search for the band edges over many further k-points): 16 s on 16 vCPUs (Intel Xeon)."]}}